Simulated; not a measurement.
{"formula": "AgCdAlF6", "space_group": "P-31c", "property": "band gap", "method": {"name": "HSE06, without phonons or spin–orbit coupling, but for the values that name the coupling", "program": "dft"}, "notes": ["Coordinates of k are in the reciprocal axes of the conventional cell."], "structure": {"cell": {"a": 5.52, "c": 9.437}, "sites": [["Ag", "2b", 0, 0, 0], ["Cd", "2c", "1/3", "2/3", 0.25], ["Al", "2d", "2/3", "1/3", 0.25], ["F", "12i", 0.0563, 0.4009, 0.6416]], "relaxed_in": "r²SCAN", "starting_structure": "a calculated one from the Alexandria database"}, "values": {"band_gap_eV": 4.07, "gap_type": "direct", "valence_top_at": "Γ", "conduction_bottom_at": "Γ", "least_direct_gap_eV": 4.07, "band_gap_with_spin_orbit_eV": 3.98}, "ground_state": {"method": "r²SCAN", "program": "dft", "energy_above_hull_meV_per_atom": 51, "band_gap_eV": 2.48, "magnetic_order": "none"}, "notes_on_the_results": {"notes": ["The valence bands are as high at a point near k = (0.5, −0.25, 0.46), to within 0.01 eV.", "The gap with spin–orbit coupling is HSE06's, less the 0.09 eV that the coupling takes from the gap in r²SCAN on this structure."], "on_the_method": {"known_error": "In our tests on ten ionic halides to which it gave 4 to 6 eV, HSE06 was 1.1 to 2.6 eV narrower than the measured band gap."}}, "run_times": {"this_property": ["HSE06 single point with band energies (18 atoms, 48 k-points, bands at 4 k-points): 45 s on 16 vCPUs (Intel Xeon).", "r²SCAN+SOC single point with band energies (18 atoms, 48 k-points, with a search for the band edges over many further k-points): 9 s on 16 vCPUs (Intel Xeon).", "Together these used 14 vCPU-minutes.", "Of these, the runs added for a study of the band edges with spin–orbit coupling (methods run: r²SCAN+SOC) used 2.4 vCPU-minutes.", "A calculation may also rest on runs that weren't added for it."]}}